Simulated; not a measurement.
{"formula": "FeTa2S5", "space_group": "Cmcm", "property": "band gap", "method": {"name": "HSE06, without phonons or spin–orbit coupling", "program": "dft", "known_error": "In our tests HSE06 left no gap in two magnets that are measured to have one of about 1 eV or more."}, "notes": ["The calculation keeps the crystal's symmetry, so it could miss a gap that needs orbitals or charges to order, or atoms to pair.", "The remaining notes are on the crystal's structure and ground state.", "r²SCAN+rVV10 can give a metal moments that are too large, or that the real one lacks, and can choose the wrong order."], "caution": "The crystal's structure or ground state is in some doubt; see the notes after the results.", "values": {"band_gap_eV": 0.0}, "structure": {"cell": {"a": 3.374, "b": 12.4, "c": 15.11}, "sites": [["Fe", "4c", 0, 0.1869, 0.25], ["Ta", "8f", 0, 0.281, 0.6055], ["S", "4c", 0, 0.8106, 0.25], ["S", "8f", 0, 0.0802, 0.1328], ["S", "8f", 0, 0.3506, 0.0517]], "relaxed_in": "r²SCAN+rVV10", "starting_structure": "a guess, made by putting other elements into another crystal's structure, and relaxing or resizing it with learned potentials"}, "ground_state": {"method": "r²SCAN+rVV10", "program": "dft", "energy_above_hull_meV_per_atom": 60, "band_gap_eV": 0.0, "band_gap_with_spin_orbit_eV": 0.0, "magnetic_order": "antiferromagnetic"}, "notes_on_the_results": {"notes": ["The valence and conduction bands overlap, by at least 0.07 eV.", "The remaining notes are on the crystal's structure and ground state.", "The ground state's bands, in r²SCAN+rVV10, touch or overlap only slightly, and that functional can close a real gap."]}, "run_times": {"this_property": ["HSE06 single point with band energies, 2 runs (32 atoms, 20 k-points, bands at 11 k-points, spin-polarised): 88 s to 1.7 min each on 32 vCPUs (AMD EPYC).", "PBEsol+U single point, 2 runs (32 atoms, 6 k-points, spin-polarised): 12 to 18 s each on 4 vCPUs (AMD EPYC).", "PBEsol+U search for the lowest filling of the orbitals (32 atoms, 6 k-points, spin-polarised, light settings): 16 min on 4 vCPUs (AMD EPYC).", "Together these used 2.8 vCPU-hours."]}}